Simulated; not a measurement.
{"formula": "BaAu4", "space_group": "C2/m", "property": "Bader charges", "method": {"name": "r²SCAN, with Bader's analysis of the density", "program": "our DFT code", "known_error": "In our tests on over 100 crystals, our DFT code's and VASP's mean charges of an element differed by 0.01 e in the median, and by about 0.3 e at most, in perchlorates, where our DFT code's match a calculation with all the electrons."}, "notes": ["A Bader charge is not an oxidation state: in a salt it's usually smaller, and in an alloy it also counts how the atoms share the space.", "Our own script averages the atoms' charges, and gives any maximum of the density on a bond between two like atoms of a non-metal or metalloid to those atoms.", "Electrons between the atoms, as in an electride, count as an atom's unless the density has a maximum there.", "The values leave out spin–orbit coupling."], "values": {"mean_charges_e": {"Ba": 1.44, "Au": -0.36}, "mean_basin_volumes_Å3": {"Ba": 25.6, "Au": 24.3}}, "structure": {"cell": {"a": 7.379, "b": 6.669, "c": 6.054, "beta": 124.55}, "sites": [["Ba", "2a", 0, 0, 0], ["Au", "4h", 0, 0.2891, 0.5], ["Au", "4i", 0.3253, 0, 0.7414]], "relaxed_in": "r²SCAN", "starting_structure": "a calculated one from the Alexandria database"}, "ground_state": {"method": "r²SCAN", "program": "our DFT code", "energy_above_hull_meV_per_atom": 43, "magnetic_order": "none"}, "run_times": {"this_property": ["Our DFT code, r²SCAN single point with Bader charges (5 atoms, 704 k-points): 27 s on 4 vCPUs (Intel Xeon)."]}}